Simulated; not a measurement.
{"formula": "C5H5BrClN", "space_group": "Pca2_1", "property": "band gap", "method": {"name": "HSE06, without phonons or spin–orbit coupling, but for the values that name the coupling", "program": "dft", "known_error": "In our tests on crystals of molecules or rare-gas atoms, HSE06's gap was 2 to 4.6 eV narrower than our G₀W₀'s and 3.8 narrower than one measured band gap, though 0.3 above one edge of absorption."}, "structure": {"cell": {"a": 14.057, "b": 4.343, "c": 10.404}, "sites": [["C", "4a", 0.0663, 0.147, 0], ["C", "4a", 0.1298, 0.9341, 0.0474], ["C", "4a", 0.1308, 0.1052, 0.7931], ["C", "4a", 0.1959, 0.8071, 0.9633], ["C", "4a", 0.1977, 0.8952, 0.835], ["H", "4a", 0.0134, 0.2625, 0.058], ["H", "4a", 0.012, 0.3753, 0.8439], ["H", "4a", 0.126, 0.8705, 0.1479], ["H", "4a", 0.2475, 0.6387, 0.9959], ["H", "4a", 0.2501, 0.7998, 0.7704], ["N", "4a", 0.0674, 0.2238, 0.8752], ["Br", "4a", 0.1233, 0.2335, 0.6207], ["Cl", "4a", 0.0996, 0.3763, 0.3242]], "relaxed_in": "r²SCAN+rVV10", "starting_structure": "a measured one from the Crystallography Open Database"}, "values": {"band_gap_eV": 4.06, "gap_type": "direct", "valence_top_at": "Γ", "conduction_bottom_at": "Γ", "least_direct_gap_eV": 4.06, "band_gap_with_spin_orbit_eV": 4.06}, "ground_state": {"method": "r²SCAN+rVV10", "program": "dft", "energy_above_hull_meV_per_atom": 249, "band_gap_eV": 3.15, "magnetic_order": "none"}, "notes_on_the_results": {"notes": ["Spin–orbit coupling doesn't change the gap in r²SCAN on this structure, and so is taken not to change HSE06's.", "The remaining notes are on the crystal's structure and ground state.", "Its volume ends 5% smaller than in the measured structure from which it began. The calculation leaves out thermal and zero-point expansion.", "Another structure of this formula, a measured one (COD 1516648) in space group P2_1/m, made of separate Br and C₅H₅NCl groups, lies 20 meV per atom below the crystal."]}, "run_times": {"this_property": ["HSE06 single point with band energies (52 atoms, 12 k-points, bands at 4 k-points): 52 s on 32 vCPUs (Intel Xeon).", "r²SCAN single point (52 atoms, 16 k-points): 17 s on 4 vCPUs (AMD EPYC).", "r²SCAN single point (52 atoms, 72 k-points): 17 s on 16 vCPUs (AMD EPYC).", "r²SCAN single point with band energies, 2 runs (52 atoms, 16 k-points): 8 s (bands at 4 k-points) and 22 s (bands at 45 k-points) on 16 vCPUs (AMD EPYC).", "r²SCAN+SOC single point with band energies (52 atoms, 16 k-points, with a search for the band edges over many further k-points): 2.1 min on 16 vCPUs (AMD EPYC).", "Together these used 75 vCPU-minutes.", "Of these, the runs added for a study of the band edges with spin–orbit coupling (methods run: r²SCAN, r²SCAN+SOC) used 47 vCPU-minutes.", "A calculation may also rest on runs that weren't added for it."]}}